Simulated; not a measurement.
{"formula": "CaIrSn", "space_group": "P-62m", "property": "relaxed structure and formation energy", "method": {"name": "r²SCAN", "program": "our DFT code", "known_error": "On alloys and other crystals with few anions or none in our tests, it missed measured formation enthalpies by 0.05 eV per atom and volumes by 1.5% on average. Its competing phases and elements may have used any of our builds. Put on one zero, their energies agreed within 0.13 meV per atom in nine of ten, but about one magnetic run in fifty ended in another state."}, "notes": ["A learned potential took the relaxation's first steps, and DFT finished it. No distortion of lower symmetry was looked for, except any that an order of spins or orbitals brings, so the crystal may be unstable against one.", "The values with spin–orbit coupling rest on a further run, with no atom moved. All the others leave it out. In our tests on six compounds, our DFT code and VASP differed by 0.01 eV per atom on average in the coupling's effect on the formation energy.", "The hull is built from a list of measured and predicted phases of these elements, in the same method. Most of those were relaxed by a learned potential and then loosely by DFT, which in a few left the potential's cell as it was.", "In our tests the cohesive energies of 22 transition metals missed by 0.4 eV per atom on average, and a compound carries its elements' errors in proportion.", "The states at the Fermi level are averaged over about 0.1 eV.", "A label such as Ir1 counts that element's sites, in the structure's order.", "The formation energy is relative to fcc Ca, fcc Ir and grey Sn.", "r²SCAN puts grey tin, the reference for Sn, about 0.1 eV per atom too far below white tin, the metal (against the real difference in Mehl et al., arXiv:2010.07168). So a metal's formation energy can be about 0.1 eV too high for each Sn atom, as our fit to measured intermetallics also finds, with a wide scatter. That changes its energy above the hull only where elemental Sn is a competing phase."], "caution": "Some of these results are doubtful; see the notes after them.", "values": {"formation_energy_eV_per_atom": -0.6, "energy_above_hull_meV_per_atom": 42, "cohesive_energy_eV_per_atom": 4.76, "band_gap_eV": 0.0, "states_at_fermi_level_per_eV_per_atom": 0.48, "unenhanced_sommerfeld_coefficient_mJ_per_K2_per_mol_of_atoms": 1.14, "density_g_per_cm3": 9.08, "volume_Å3_per_atom": 21.39, "magnetic_order": "none", "formation_energy_with_spin_orbit_eV_per_atom": -0.575, "band_gap_with_spin_orbit_eV": 0.0, "states_at_fermi_level_with_spin_orbit_per_eV_per_atom": 0.5, "dimensions_of_bonding": 3, "is_polar": false, "nearest_neighbours_Å": {"Ir–Sn": 2.74, "Ca–Ir": 2.97}, "neighbours": {"Ca": "5 Ir (1 at 2.97 and 4 at 3.05 Å) and 6 Sn (2 at 3.22 and 4 at 3.36 Å)", "Ir1": "6 Sn at 2.81 Å and 3 Ca at 2.97 Å", "Ir2": "3 Sn at 2.74 Å and 6 Ca at 3.05 Å", "Sn": "4 Ir (2 at 2.74 and 2 at 2.81 Å), 2 Sn at 3.16 Å and 6 Ca (2 at 3.22 and 4 at 3.36 Å)"}, "shortest_distances_of_other_pairs_Å": {"Ca–Ca": 3.77}, "lowest_mixture_of_other_formulas": [{"formula": "Ca2Ir2Sn", "space_group": "C2/c", "share_of_atoms": 0.556, "formation_energy_eV_per_atom": -0.651, "structure_is_by_analogy": true}, {"formula": "CaIrSn2", "space_group": "Cmcm", "share_of_atoms": 0.444, "formation_energy_eV_per_atom": -0.629, "structure_is_from": "the Materials Project"}], "energy_above_that_mixture_meV_per_atom": 42}, "structure": {"cell": {"a": 7.208, "c": 4.278}, "sites": [["Ca", "3f", 0.4119, 0, 0], ["Ir", "1a", 0, 0, 0], ["Ir", "2d", "1/3", "2/3", 0.5], ["Sn", "3g", 0.7466, 0, 0.5]], "relaxed_in": "r²SCAN", "before_relaxation": {"source": "a calculated one from the Alexandria database", "space_group": "P-62m", "cell": {"a": 7.285, "c": 4.278}, "sites": [["Ca", "3f", 0.411, 0, 0], ["Ir", "1a", 0, 0, 0], ["Ir", "2d", "1/3", "2/3", 0.5], ["Sn", "3g", 0.7452, 0, 0.5]]}}, "notes_on_the_results": {"notes": ["Another structure of this formula, one from OQMD in space group Pnma, lies 40 meV per atom below the crystal. That structure has a formation energy of −0.640 eV per atom and 21.7 Å³ per atom, and is listed with 12 atoms in its primitive cell. On its own mesh of k-points, that structure's gap is zero in r²SCAN.", "No lower state came from starting with parallel or opposed spins."]}, "run_times": {"relaxation_and_ground_state": ["The learned potential PET-MAD, first guess at the structure, which DFT may not use (9 atoms): 11 s on 4 vCPUs (AMD EPYC).", "Our DFT code, r²SCAN single point, 10 runs: from 12 s (9 atoms, 200 k-points, light settings) to 54 s (18 atoms, 100 k-points, spin-polarised, light settings) on 4 vCPUs (Intel Xeon), summing to 4.7 min.", "Our DFT code, r²SCAN single point, 2 runs (18 atoms, 144 k-points, spin-polarised, light settings): 44 to 55 s each on 16 vCPUs (Intel Xeon).", "Our DFT code, r²SCAN relaxation (9 atoms, 243 k-points, 5 steps): 27 s on 4 vCPUs (Intel Xeon).", "Our DFT code, r²SCAN relaxation (9 atoms, 588 k-points, 4 steps): 21 s on 16 vCPUs (Intel Xeon).", "Our DFT code, r²SCAN single point with band energies (9 atoms, 324 k-points, bands at 116 k-points): 27 s on 16 vCPUs (Intel Xeon).", "Our DFT code, r²SCAN single point with density of states (9 atoms, 112 k-points, 896-point k-mesh for the density of states): 29 s on 4 vCPUs (Intel Xeon).", "Our DFT code, r²SCAN+SOC single point with density of states (9 atoms, 112 k-points, 896-point k-mesh for the density of states): 22 s on 16 vCPUs (Intel Xeon).", "Together these used 68 vCPU-minutes."]}}